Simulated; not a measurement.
{"reaction": "[B(OH)₄]⁻ + C₂H₅NO₂ ⇌ [B(C₂H₄NO₂)(OH)₃]⁻ + H₂O", "what": "Exchange of hydroxide, oxide or water for C₂H₅NO₂, to give B(III) with 1 × glycinate, at a net charge of −1", "ligand": {"name": "glycinate", "as_a_neutral_molecule": "C₂H₅NO₂", "SMILES_without_its_movable_protons,_and_with_its_donors_numbered": "[NH2:1]CC([O-:2])=[O:3]"}, "about": "An equilibrium in water at 25 °C and infinite dilution, of the sort that decides what wet etches, cleans and polishes dissolve and keep in solution. A complex here has one central atom, and is given in its lowest form found, with whatever number of bound waters that has. Ions and ligands are crossed to fill series, so many of these species would really precipitate, polymerise or react further, or form too slowly to be seen, and none of that is considered.", "series": ["Exchange of hydroxide, oxide or water for C₂H₅NO₂, to give M(III) with 1 × glycinate, at a net charge of −1", "Exchange of hydroxide, oxide or water for L, with a charge of 0, to give B(III) with 1 × L, at a net charge of −1", "Exchange of hydroxide, oxide or water for C₂H₅NO₂, to give B(III) with n × glycinate, at a net charge of −1", "Exchange of hydroxide, oxide or water for C₂H₅NO₂, to give B(III) with 1 × glycinate, at a net charge of q"], "method": {"solvent": "There are two models of the water, both inside a continuum. The fuller one gives each solute 12 explicit outer waters, beyond any that are bound to its centre. The other has no outer waters. The continuum has no hydrogen bonds, and hydrates small or highly charged ions too weakly, so without outer waters a reaction that neutralises charge is often too favourable by many powers of ten.", "structures": "The learned potential OrbMol-v2, with a cheap continuum and corrections from DFT, searched the number of bound waters, the donors, the protons' places, the shape and the conformation. The lowest forms were then relaxed in B3LYP-D4 by PySCF, in C-PCM water with SMD's radii, with def2-SVP on H to F, def2-TZVP on heavier atoms (less the main groups' f functions), and diffuse functions on N, chalcogens and halogens. They were ranked by their free energy in ωB97M-V, the main method, less 8 kJ/mol for each bound water, which is our estimate of its gain from outer waters. The lowest was given outer waters, as were any close second and any likely form with one or two more bound waters, which may last only among outer ones. The lowest of those was then taken, by that method and the potential's vibrations, or by DFT's own where those were in doubt. It's used in every method. The model with no outer waters uses the form from which that cluster was begun, which needn't be its own lowest. Except under its clusters, a species is described below as it is with no outer waters.", "outer_waters": "The learned potential searched about 250 arrangements of the outer waters on that form, and B3LYP-D4 relaxed the whole of the likeliest cluster in which the solute keeps its protons and ligands. Its vibrations are from one-sided differences of DFT's forces, less the potential's estimate of their anharmonic error. A solute X has the chemical potential of X(H₂O)₁₂, less that of (H₂O)₁₂ at a twelfth of the liquid's concentration. One minimum so stands for the liquid's many arrangements. Bound waters may come off as it relaxes, which leaves more than 12 outer ones, and those further ones are subtracted at water's own chemical potential. The solute's conformation isn't searched again among the waters, so it may keep an inner hydrogen bond that they would really open. A free ligand, or an ion with only water's ligands, usually has the mean of two or three independent searches. Any CCSD(T) value with outer waters is ωB97M-V's, plus what CCSD(T) changes in the reaction without them, in which each proton is for this counted as H₃O⁺ less H₂O. There is none if a species has another form among the waters.", "free_energies": "All methods share the terms for nuclear motion: a rigid rotor with B3LYP-D4's unscaled harmonic vibrations, from differences of its forces, with Grimme's free-rotor entropy for modes under about 100 cm⁻¹. Small imaginary wavenumbers, which waters' nearly free turns often give, count as real. The terms include the spin's multiplicity and the symmetry number, which for a complex and its clusters is that of its donors on the nearest ideal polyhedron, halved if it's chiral and its ligand isn't. A linear complex has the whole molecule's, if that is larger. Other forms, conformers and orbital degeneracy aren't counted. Solutes are at 1 mol/L, and water is the pure liquid.", "energies": "Final energies are single points by PySCF, in the def2-TZVPD basis with density fitting, in SMD's continuum of water at 25 °C, with SMD18's radii for Br and I and at least 2 Å for each metal. Elements past Kr have def2's scalar-relativistic core potentials, and there is no other relativity, no spin–orbit coupling and no counterpoise correction. The second continuum is C-PCM, with 1.2 times the van der Waals radii (1.32 Å for H, and at least 2.4 Å for metals) and no surface tensions. The values in a vacuum are on the same structures. There most ions with two or more negative charges don't bind their last electrons, which only the basis holds in. CCSD(T) is a composite estimate of its basis limit in a vacuum, with ωB97M-V's solvation energy added: Hartree–Fock in quadruple zeta, MP2's correlation extrapolated from triple and quadruple zeta (both by PySCF), and Psi4's DLPNO-CCSD(T) less its local MP2 in triple zeta, with its normal cut-offs, but for a tight one on pairs and looser ones on triples. The bases are jun-cc-pV(n+d)Z for H, B to F and Al to Cl, cc-pwCVnZ for the d block, and aug-cc-pwCVnZ less its highest diffuse shell for the heavier p block, with core potentials from Cu on. The d block's outer cores and the heavier p block's d shells are correlated, and other cores are frozen. On 14 small reactions of ours, the local approximation was 0.014 eV (0.6% of their mean size) from canonical CCSD(T) on average, and at most 0.04 eV (3%), and bound every complex a little too weakly.", "water": "With outer waters, a water molecule's chemical potential is the step from (H₂O)₁₂ to (H₂O)₁₃, by the means of about 16 searches of each. Without them, it's that of one molecule in the continuum, at 55.34 mol/L.", "properties": "Charges, spins and Wiberg's bond orders are of ωB97M-V's orbitals in SMD, in intrinsic atomic orbitals that are built on the free atoms' Hartree–Fock orbitals. The frontier levels are that calculation's too, where the lowest empty one is often a diffuse state, and the dipole is about the centre of mass.", "tests": "Of 464 species that were searched again with twice the starts, 13 came out over 14 kJ/mol lower with outer waters, which is 2.5 powers of ten in a constant, and 13 as much higher. The largest fall was 25 kJ/mol. Of 925 searches of outer waters on ions that had several, 1 ended over 25 kJ/mol above their middle one, or the lower of two. Such a stray is left out, but wouldn't be noticed in a complex with a ligand, which nearly always has only one. In 189 reactions with no outer waters, ωB97M-V/def2-QZVPPD was 2.9 kJ/mol from the main method on average (4.2% of their free energies' mean size). In 189 reactions with no outer waters, ωB97M-V by Psi4 was 0.9 kJ/mol from the main method on average (1.3% of their free energies' mean size).", "runs": "The runs below include those on rival forms, whose warnings needn't apply to the forms that are used."}, "results": [{"model": "with 12 outer waters", "equation": "[B(OH)₄]⁻ + C₂H₅NO₂ ⇌ [B(C₂H₄NO₂)(OH)₃]⁻ + H₂O", "known_error": "We found too few measured constants of this sort to check it. As a rough guide, this is the check of our binding constants. Against 553 binding constants that were measured, or follow from measured constants, ωB97M-V's values with 12 outer waters were 2.5 powers of ten off on average (50% of their mean size), with a mean error of +1.8.", "scatter": "Independent searches of one solute's outer waters scatter by about 6 kJ/mol, which here is a standard deviation of about 1.3 in the value.", "log₁₀ K of exchange": {"ωB97M-V": -2.4, "PBE0-D3(BJ)": -2.5, "r²SCAN-D4": -3.7, "CCSD(T)": -2.0}, "agreement": "The 4 methods agree in sign, and span 1.7, or 71% of ωB97M-V's value. They share the structures and the model of the water, whose errors aren't in that spread."}, {"model": "with no outer waters", "equation": "[B(OH)₄]⁻ + C₂H₅NO₂ ⇌ [B(C₂H₄NO₂)(OH)₃]⁻ + H₂O", "known_error": "We found too few measured constants of this sort to check it. As a rough guide, this is the check of our binding constants. Against 553 binding constants that were measured, or follow from measured constants, ωB97M-V's values with no outer waters were 9.3 powers of ten off on average (185% of their mean size), with a mean error of +9.3.", "log₁₀ K of exchange": {"ωB97M-V": 0.4, "PBE0-D3(BJ)": 0.8, "r²SCAN-D4": 0.3, "LC-ωPBE-D3(BJ)": 0.4, "CCSD(T)": 0.8}, "agreement": "The 5 methods agree in sign, and span 0.5. They share the structures and the model of the water, whose errors aren't in that spread.", "in_another_continuum": {"ωB97M-V in C-PCM": 3.1}}], "free_energy's_parts_kJ_per_mol": {"ωB97M-V energy in a vacuum": -163.4, "ωB97M-V SMD solvation": 145.1, "B3LYP-D4 nuclear motion, with spin and symmetry": 16.1, "total with no outer waters": -2.3, "ωB97M-V change to the model with outer waters": 16.2, "total with 12 outer waters": 13.9}, "species": [{"species": "[B(OH)₄]⁻", "spin": "singlet", "coordination_number": 4, "shape": "tetrahedral", "bonds_to_the_centre": [{"donor": "OH", "B3LYP-D4_lengths_Å": [1.48, 1.48, 1.48, 1.48], "ωB97M-V_bond_orders": [0.77, 0.77, 0.77, 0.77]}], "ωB97M-V_charges_e": {"B": 0.91, "OH, on average": -0.48}, "most_positive_proton": {"on": "O", "ωB97M-V_charge_e": 0.384, "B3LYP-D4_bond_length_Å": 0.967}, "ωB97M-V_levels_eV": {"highest filled": -10.084, "lowest empty": 0.796}, "ωB97M-V_dipole_D": 0.01, "ωB97M-V_SMD_solvation_energy_kJ_per_mol": -315.7, "CCSD_T1_diagnostic": 0.0123, "B3LYP-D4_zero_point_energy_kJ_per_mol": 156.0, "B3LYP-D4_symmetric_stretch_of_the_bonds_to_the_centre_cm⁻¹": 734, "symmetry_number": 12, "searched": {"relaxations by the learned potential": 264, "constitutions ranked by DFT": 6, "forms that DFT began to relax": 6}, "other_forms": [{"form": "[BO(OH)₂]⁻", "spin": "singlet", "shape": "trigonal planar", "donors": {"O": 1, "OH": 2}, "free_energy_above_it_with_no_outer_waters_kJ_per_mol": {"ωB97M-V": 9.2, "PBE0-D3(BJ)": 8.3, "r²SCAN-D4": 9.7, "LC-ωPBE-D3(BJ)": 10.6}}], "its_clusters_with_outer_waters": [{"hydrogen_bonds_given_to_the_outer_waters": 3, "hydrogen_bonds_taken_from_them": 6, "ωB97M-V_charge_on_them_e": -0.33, "B3LYP-D4_bonds_to_the_centre_Å": {"OH": [1.469, 1.471, 1.481, 1.496]}, "ωB97M-V_chemical_potential_less_that_with_no_outer_waters_kJ_per_mol": -11.4}, {"hydrogen_bonds_given_to_the_outer_waters": 3, "hydrogen_bonds_taken_from_them": 7, "ωB97M-V_charge_on_them_e": -0.38, "B3LYP-D4_bonds_to_the_centre_Å": {"OH": [1.473, 1.48, 1.481, 1.485]}, "ωB97M-V_chemical_potential_less_that_with_no_outer_waters_kJ_per_mol": -9.9}, {"hydrogen_bonds_given_to_the_outer_waters": 4, "hydrogen_bonds_taken_from_them": 7, "ωB97M-V_charge_on_them_e": -0.36, "B3LYP-D4_bonds_to_the_centre_Å": {"OH": [1.469, 1.482, 1.483, 1.484]}, "ωB97M-V_chemical_potential_less_that_with_no_outer_waters_kJ_per_mol": -12.1}]}, {"species": "C₂H₅NO₂", "spin": "singlet", "the_ligands'_movable_protons_are_on": {"amine N": 1}, "most_positive_proton": {"on": "N", "ωB97M-V_charge_e": 0.39, "B3LYP-D4_bond_length_Å": 1.029}, "ωB97M-V_most_negative_donor's_charge_e": -0.76, "ωB97M-V_levels_eV": {"highest filled": -9.966, "lowest empty": 1.012}, "ωB97M-V_dipole_D": 15.44, "ωB97M-V_SMD_solvation_energy_kJ_per_mol": -195.6, "CCSD_T1_diagnostic": 0.016, "B3LYP-D4_zero_point_energy_kJ_per_mol": 213.5, "symmetry_number": 1, "searched": {"relaxations by the learned potential": 264, "constitutions ranked by DFT": 4, "forms that DFT began to relax": 11}, "its_clusters_with_outer_waters": [{"hydrogen_bonds_given_to_the_outer_waters": 3, "hydrogen_bonds_taken_from_them": 3, "ωB97M-V_charge_on_them_e": -0.06, "ωB97M-V_chemical_potential_less_that_with_no_outer_waters_kJ_per_mol": -8.4}, {"hydrogen_bonds_given_to_the_outer_waters": 2, "hydrogen_bonds_taken_from_them": 3, "ωB97M-V_charge_on_them_e": -0.11, "ωB97M-V_chemical_potential_less_that_with_no_outer_waters_kJ_per_mol": -5.4}, {"hydrogen_bonds_given_to_the_outer_waters": 3, "hydrogen_bonds_taken_from_them": 5, "ωB97M-V_charge_on_them_e": -0.12, "ωB97M-V_chemical_potential_less_that_with_no_outer_waters_kJ_per_mol": -6.4}]}, {"species": "[B(C₂H₄NO₂)(OH)₃]⁻", "spin": "singlet", "coordination_number": 4, "shape": "tetrahedral", "bonds_to_the_centre": [{"donor": "amine N of C₂H₄NO₂", "B3LYP-D4_lengths_Å": [1.688], "ωB97M-V_bond_orders": [0.53]}, {"donor": "OH", "B3LYP-D4_lengths_Å": [1.438, 1.449, 1.454], "ωB97M-V_bond_orders": [0.86, 0.82, 0.82]}], "ωB97M-V_charges_e": {"B": 0.89, "C₂H₄NO₂": -0.56, "OH, on average": -0.44}, "most_positive_proton": {"on": "O", "ωB97M-V_charge_e": 0.393, "B3LYP-D4_bond_length_Å": 0.967}, "ωB97M-V_levels_eV": {"highest filled": -9.83, "lowest empty": 0.81}, "ωB97M-V_dipole_D": 11.83, "ωB97M-V_SMD_solvation_energy_kJ_per_mol": -335.4, "CCSD_T1_diagnostic": 0.0143, "B3LYP-D4_zero_point_energy_kJ_per_mol": 309.5, "symmetry_number": 3, "searched": {"relaxations by the learned potential": 176, "constitutions ranked by DFT": 7, "forms that DFT began to relax": 9}, "B3LYP-D4_harmonic_wavenumbers_cm⁻¹": "28 51 171 209 224 264 281 310 360 427 445 491 545 597 626 635 658 783 814 905 947 949 983 1072 1095 1157 1211 1224 1259 1344 1370 1408 1456 1569 1593 3081 3142 3452 3467 3512 3817 3821", "B3LYP-D4_atoms_Å": "B 0.000 0.000 0.000; N 0.738 0.646 -1.374; C -0.078 1.318 -2.413; C -0.940 0.384 -3.272; O -1.599 0.945 -4.183; O -0.931 -0.856 -3.028; H 1.308 -0.087 -1.811; H 1.414 1.330 -1.019; H 0.584 1.878 -3.090; H -0.737 2.045 -1.918; O -0.559 -1.273 -0.368; O 1.057 -0.111 0.993; O -1.009 0.948 0.429; H -0.789 -1.272 -1.323; H 1.629 -0.869 0.809; H -0.617 1.745 0.811", "its_clusters_with_outer_waters": [{"hydrogen_bonds_given_to_the_outer_waters": 4, "hydrogen_bonds_taken_from_them": 7, "ωB97M-V_charge_on_them_e": -0.33, "B3LYP-D4_bonds_to_the_centre_Å": {"amine N of C₂H₄NO₂": [1.636], "OH": [1.45, 1.454, 1.471]}, "ωB97M-V_chemical_potential_less_that_with_no_outer_waters_kJ_per_mol": -10.8}], "the_first_cluster's_B3LYP-D4_atoms_Å": "B 0.000 0.000 0.000; N 0.912 1.039 -0.874; C 0.267 1.998 -1.798; C -0.198 1.423 -3.134; O -0.500 2.267 -4.022; O -0.268 0.173 -3.290; H 1.649 0.502 -1.372; H 1.424 1.615 -0.183; H 0.967 2.818 -2.012; H -0.607 2.440 -1.297; O -0.590 -0.981 -0.890; O 0.915 -0.618 0.972; O -1.034 0.752 0.691; H -0.528 -0.689 -1.828; H 1.544 -1.240 0.554; H -0.684 1.342 1.388; O 2.106 3.021 0.944; H 1.412 2.903 1.636; H 2.932 2.765 1.379; O -0.155 -3.567 -0.288; H -0.371 -3.523 0.664; H -0.361 -2.640 -0.590; O 2.435 -2.683 -0.263; H 3.050 -3.234 0.243; H 1.572 -3.169 -0.280; O 0.130 -1.724 4.911; H -0.643 -1.366 5.373; H -0.220 -2.058 4.045; O 1.805 -1.110 -4.540; H 1.558 -2.034 -4.698; H 0.987 -0.684 -4.192; O 3.049 -0.634 -2.066; H 2.678 -0.878 -2.943; H 2.872 -1.406 -1.488; O -2.863 -0.938 1.760; H -3.274 -0.499 2.519; H -2.235 -0.266 1.379; O 1.536 0.252 3.490; H 1.071 -0.392 4.071; H 1.375 -0.085 2.574; O -0.625 -2.463 2.386; H -0.027 -1.824 1.927; H -1.511 -2.052 2.246; O 0.105 2.384 2.724; H 0.584 1.650 3.195; H -0.305 2.935 3.406; O -0.374 4.968 -3.612; H -0.418 3.990 -3.755; H -0.758 5.352 -4.414; O -1.270 1.273 -6.452; H -0.999 1.631 -5.569; H -1.532 2.053 -6.963"}], "run_times": ["a search by a learned potential (OrbMol-v2, with a cheap continuum), with single points by B3LYP-D4 in C-PCM water in PySCF, 4 runs (3 to 10 atoms): 18 to 89 s each on 8 vCPUs (AMD EPYC, Intel Xeon).", "relaxation of the likeliest forms by B3LYP-D4 in C-PCM water, in PySCF, 4 runs (3 to 10 atoms): 17 to 198 s each on 4 vCPUs (AMD EPYC).", "a search by a learned potential (OrbMol-v2, with a cheap continuum), with single points and forces by B3LYP-D4 in C-PCM water in PySCF, 2 runs (9 to 16 atoms): 67 to 299 s each on 8 vCPUs (AMD EPYC).", "vibrations by B3LYP-D4 in C-PCM water, in PySCF, 4 runs (3 to 10 atoms): 5 to 87 s each on 4 vCPUs (AMD EPYC).", "def2-TZVPD single points in PySCF, in four functionals in SMD water, and in ωB97M-V also in C-PCM and a vacuum, 9 runs (3 to 16 atoms): 11 to 310 s each on 4 vCPUs (AMD EPYC, Intel Xeon).", "a search of outer waters by a learned potential (OrbMol-v2, with a cheap continuum), 7 runs (45 to 52 atoms): 730 to 1,175 s each on 32 vCPUs (AMD EPYC).", "relaxation with outer waters by B3LYP-D4 in C-PCM water, in PySCF, 7 runs (45 to 52 atoms): 331 to 733 s each on 16 vCPUs (AMD EPYC).", "vibrations with outer waters by B3LYP-D4 in C-PCM water, in PySCF, 8 runs (45 to 52 atoms): 1,302 to 2,010 s each on 32 vCPUs (AMD EPYC, Intel Xeon).", "def2-TZVPD single points in PySCF, in three functionals in SMD water, 7 runs (45 to 52 atoms): 496 to 1,102 s each on 16 vCPUs (AMD EPYC, Intel Xeon).", "relaxation of the likeliest forms by B3LYP-D4 in C-PCM water, in PySCF (16 atoms): 355 s on 8 vCPUs (AMD EPYC).", "vibrations by B3LYP-D4 in C-PCM water, in PySCF (16 atoms): 204 s on 16 vCPUs (Intel Xeon)."]}